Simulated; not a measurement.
{"material": "W(110) on Si-ended CoSi(111) (FeSi structure)", "family": "metal films on silicides and a germanide", "design": {"metal": "W(110)", "substrate": "CoSi(111):Si"}, "interface": "W(110) on Si-ended CoSi(111) (FeSi structure)", "metal_structure": "bcc", "model": "A clean film on a clean face, at 0 K. It is strained to a common cell with at least six of its atoms to a layer, and never to a smaller one or a multiple of that, even where the two lattices match, so it usually meets the face at many different sites. The work of adhesion is the work to part them, or twice the metal's surface energy if that is less. The contact angle follows from it by the Young–Dupré equation.", "method": "r²SCAN+rVV10 with PAW at 450 eV, in the DFT code. The learned potential PET-MAD searched for the face's reconstruction and the film's placing, and DFT relaxed the lowest that it found, with the ceramic's lower half held and the film's outer layers rigid. There is no dipole correction. Each material's crystal and surface energy, and an insulator's band edges, were calculated once beforehand, and aren't among this design's timed runs.", "check_against_measurements": {"summary": "No measurement of wetting was found for these crystals, so the values are unchecked. On insulating oxides and halides, the same method's changes were 0.73 J/m² off, against 0.84 for predicting none.", "properties": {}}, "warnings": ["This face's ending names its highest atoms, or an ionic crystal's highest cation, which needn't make up its whole outer plane."], "work_of_adhesion_J_per_m2": 4.73, "work_to_part_J_per_m2": 4.73, "work_to_part_before_sides_relax_J_per_m2": 5.48, "work_to_part_by_PET_MAD_J_per_m2": 3.96, "given_back_as_sides_relax_J_per_m2": {"film": 0.34, "ceramic": 0.4}, "contact_angle_degrees": 78, "metal_surface_energy_J_per_m2": 3.91, "ceramic_surface_energy_mean_of_both_faces_J_per_m2": 2.83, "first_layer_above_highest_ceramic_atom_angstrom": 1.68, "first_layer_to_nearest_ceramic_atom": {"W–Co": {"least_angstrom": 2.36, "mean_angstrom": 2.64, "film_atoms": 14, "film_atoms_near_the_least": 10, "near_means_within_angstrom": 0.35}, "W–Si": {"least_angstrom": 2.39, "mean_angstrom": 2.76, "film_atoms": 14, "film_atoms_near_the_least": 7, "near_means_within_angstrom": 0.35}}, "in_the_top_angstrom_of_a_cell_of_the_bare_face": "1 Si and 3 Co", "area_angstrom2": 99.5, "film_principal_strains": [0.0594, -0.0508], "angle_as_laid_between_film_shortest_in_plane_bond_and_face_shortest_repeat_degrees": 0.0, "k_mesh": [4, 2, 1], "crystals": ["CoSi is indexed in P213, with a = 4.376 Å, as DFT relaxed it. It started from the Crystallography Open Database's entry 1010036, which PET-MAD relaxed first."], "structure_relaxed_by_PET_MAD": {"cell_angstrom": [[6.188, 0.0, 0.0], [-3.094, 16.077, 0.0], [0.0, 0.0, 28.851]], "elements": ["Co", "Co", "Co", "Si", "Si", "Si", "Si", "Si", "Si", "Si", "Si", "Si", "Co", "Co", "Co", "Co", "Co", "Co", "Co", "Co", "Co", "Si", "Si", "Si", "Co", "Co", "Co", "Si", "Si", "Si", "Si", "Si", "Si", "Si", "Si", "Si", "Co", "Co", "Co", "Co", "Co", "Co", "Co", "Co", "Co", "Si", "Si", "Si", "Co", "Co", "Co", "Si", "Si", "Si", "Si", "Si", "Si", "Si", "Si", "Si", "Co", "Co", "Co", "Co", "Co", "Co", "Co", "Co", "Co", "Si", "Si", "Si", "Co", "Co", "Co", "Si", "Si", "Si", "Si", "Si", "Si", "Si", "Si", "Si", "Co", "Co", "Co", "Co", "Co", "Co", "Co", "Co", "Co", "Si", "Si", "Si", "W", "W", "W", "W", "W", "W", "W", "W", "W", "W", "W", "W", "W", "W", "W", "W", "W", "W", "W", "W", "W", "W", "W", "W", "W", "W", "W", "W", "W", "W", "W", "W", "W", "W", "W", "W", "W", "W", "W", "W", "W", "W", "W", "W", "W", "W", "W", "W", "W", "W", "W", "W", "W", "W", "W", "W"], "positions_angstrom": [[-0.001, 14.29, 5.5], [-0.001, 3.572, 5.5], [3.093, 8.931, 5.5], [3.705, 10.983, 5.999], [3.705, 0.265, 5.999], [0.61, 5.624, 5.999], [-2.084, 13.793, 5.998], [4.104, 3.075, 5.998], [1.01, 8.434, 5.998], [1.471, 12.734, 5.998], [1.471, 2.016, 5.998], [4.565, 7.375, 5.998], [-0.695, 12.11, 6.777], [5.493, 1.392, 6.777], [2.399, 6.751, 6.777], [2.234, 14.778, 6.777], [2.234, 4.06, 6.777], [-0.86, 9.419, 6.777], [-1.54, 15.982, 6.778], [4.648, 5.263, 6.778], [1.554, 10.622, 6.778], [-0.001, 14.29, 7.635], [-0.001, 3.572, 7.635], [3.093, 8.931, 7.635], [3.094, 12.504, 7.872], [3.094, 1.786, 7.872], [-0.001, 7.145, 7.872], [-2.514, 14.635, 8.521], [3.674, 3.917, 8.521], [0.58, 9.276, 8.521], [0.957, 11.942, 8.521], [0.957, 1.223, 8.521], [4.052, 6.582, 8.521], [-1.539, 10.935, 8.521], [4.649, 0.217, 8.521], [1.555, 5.576, 8.521], [-0.648, 15.706, 9.318], [-0.648, 4.988, 9.318], [2.446, 10.347, 9.318], [-0.902, 13.022, 9.318], [5.286, 2.304, 9.318], [2.192, 7.663, 9.318], [1.549, 14.144, 9.318], [1.549, 3.426, 9.318], [-1.545, 8.785, 9.318], [3.094, 12.505, 10.128], [3.094, 1.786, 10.128], [0.0, 7.146, 10.128], [0.0, 10.718, 10.363], [0.0, 0.0, 10.363], [3.094, 5.359, 10.363], [0.582, 12.82, 11.06], [0.596, 2.106, 11.071], [3.687, 7.464, 11.058], [0.971, 15.539, 11.063], [0.982, 4.81, 11.063], [4.061, 10.18, 11.068], [-1.569, 14.516, 11.058], [4.629, 3.794, 11.07], [1.526, 9.163, 11.062], [2.434, 13.896, 11.821], [2.46, 3.19, 11.863], [-0.654, 8.548, 11.853], [2.193, 11.246, 11.897], [2.194, 0.532, 11.863], [-0.894, 5.879, 11.84], [-1.558, 12.358, 11.842], [4.641, 1.642, 11.857], [1.538, 7.01, 11.832], [-0.035, 10.72, 12.653], [-0.01, -0.001, 12.678], [3.114, 5.39, 12.656], [-0.016, 14.299, 12.759], [0.029, 3.571, 12.78], [3.09, 8.932, 12.746], [3.619, 11.076, 13.765], [3.667, 0.34, 13.66], [0.587, 5.711, 13.608], [-2.128, 13.725, 13.62], [4.128, 3.029, 13.679], [0.955, 8.407, 13.631], [1.479, 12.697, 13.63], [1.581, 2.035, 13.707], [4.624, 7.381, 13.704], [-0.692, 12.126, 14.378], [5.477, 1.398, 14.403], [2.37, 6.8, 14.35], [2.193, 14.689, 14.296], [2.346, 4.103, 14.38], [-0.901, 9.437, 14.359], [-1.565, 16.028, 14.427], [4.682, 5.262, 14.374], [1.443, 10.609, 14.48], [-0.052, 14.346, 14.931], [0.154, 3.652, 14.949], [3.056, 8.952, 14.905], [4.009, 12.968, 16.525], [2.704, 10.701, 16.747], [3.475, 17.588, 16.674], [2.108, 15.353, 16.616], [1.011, 12.878, 16.565], [5.776, 10.657, 16.593], [3.103, 22.115, 16.548], [1.6, 19.832, 16.691], [0.282, 17.585, 16.453], [5.175, 15.348, 16.893], [1.39, 24.387, 16.752], [0.02, 22.103, 16.599], [4.793, 19.856, 16.838], [4.37, 24.451, 16.552], [5.503, 12.968, 18.814], [4.205, 10.672, 18.877], [5.033, 17.574, 18.916], [3.664, 15.289, 18.933], [2.418, 12.974, 18.871], [1.098, 10.675, 18.854], [4.605, 22.165, 18.857], [3.24, 19.867, 18.915], [1.914, 17.578, 18.856], [0.624, 15.27, 18.892], [2.873, 24.439, 18.873], [1.526, 22.145, 18.868], [0.177, 19.856, 18.926], [-0.243, 24.435, 18.859], [3.94, 12.971, 21.116], [2.614, 10.675, 21.116], [3.498, 17.565, 21.116], [2.172, 15.268, 21.116], [0.846, 12.971, 21.116], [5.708, 10.675, 21.116], [3.056, 22.158, 21.116], [1.73, 19.862, 21.116], [0.404, 17.565, 21.116], [5.266, 15.268, 21.116], [1.288, 24.455, 21.116], [-0.038, 22.158, 21.116], [4.824, 19.862, 21.116], [4.382, 24.455, 21.116], [5.487, 12.971, 23.351], [4.161, 10.675, 23.351], [5.045, 17.565, 23.351], [3.719, 15.268, 23.351], [2.393, 12.971, 23.351], [1.067, 10.675, 23.351], [4.603, 22.158, 23.351], [3.277, 19.862, 23.351], [1.951, 17.565, 23.351], [0.625, 15.268, 23.351], [2.835, 24.455, 23.351], [1.509, 22.158, 23.351], [0.183, 19.862, 23.351], [-0.259, 24.455, 23.351]]}, "structure_relaxed_by_DFT": {"cell_angstrom": [[6.188, 0.0, 0.0], [-3.094, 16.077, 0.0], [0.0, 0.0, 28.851]], "elements": ["Co", "Co", "Co", "Si", "Si", "Si", "Si", "Si", "Si", "Si", "Si", "Si", "Co", "Co", "Co", "Co", "Co", "Co", "Co", "Co", "Co", "Si", "Si", "Si", "Co", "Co", "Co", "Si", "Si", "Si", "Si", "Si", "Si", "Si", "Si", "Si", "Co", "Co", "Co", "Co", "Co", "Co", "Co", "Co", "Co", "Si", "Si", "Si", "Co", "Co", "Co", "Si", "Si", "Si", "Si", "Si", "Si", "Si", "Si", "Si", "Co", "Co", "Co", "Co", "Co", "Co", "Co", "Co", "Co", "Si", "Si", "Si", "Co", "Co", "Co", "Si", "Si", "Si", "Si", "Si", "Si", "Si", "Si", "Si", "Co", "Co", "Co", "Co", "Co", "Co", "Co", "Co", "Co", "Si", "Si", "Si", "W", "W", "W", "W", "W", "W", "W", "W", "W", "W", "W", "W", "W", "W", "W", "W", "W", "W", "W", "W", "W", "W", "W", "W", "W", "W", "W", "W", "W", "W", "W", "W", "W", "W", "W", "W", "W", "W", "W", "W", "W", "W", "W", "W", "W", "W", "W", "W", "W", "W", "W", "W", "W", "W", "W", "W"], "positions_angstrom": [[-0.001, 14.29, 5.5], [-0.001, 3.572, 5.5], [3.093, 8.931, 5.5], [3.705, 10.983, 5.999], [3.705, 0.265, 5.999], [0.61, 5.624, 5.999], [-2.084, 13.793, 5.998], [4.104, 3.075, 5.998], [1.01, 8.434, 5.998], [1.471, 12.734, 5.998], [1.471, 2.016, 5.998], [4.565, 7.375, 5.998], [-0.695, 12.11, 6.777], [5.493, 1.392, 6.777], [2.399, 6.751, 6.777], [2.234, 14.778, 6.777], [2.234, 4.06, 6.777], [-0.86, 9.419, 6.777], [-1.54, 15.982, 6.778], [4.648, 5.263, 6.778], [1.554, 10.622, 6.778], [-0.001, 14.29, 7.635], [-0.001, 3.572, 7.635], [3.093, 8.931, 7.635], [3.094, 12.504, 7.872], [3.094, 1.786, 7.872], [-0.001, 7.145, 7.872], [-2.514, 14.635, 8.521], [3.674, 3.917, 8.521], [0.58, 9.276, 8.521], [0.957, 11.942, 8.521], [0.957, 1.223, 8.521], [4.052, 6.582, 8.521], [-1.539, 10.935, 8.521], [4.649, 0.217, 8.521], [1.555, 5.576, 8.521], [-0.648, 15.706, 9.318], [-0.648, 4.988, 9.318], [2.446, 10.347, 9.318], [-0.902, 13.022, 9.318], [5.286, 2.304, 9.318], [2.192, 7.663, 9.318], [1.549, 14.144, 9.318], [1.549, 3.426, 9.318], [-1.545, 8.785, 9.318], [3.094, 12.505, 10.128], [3.094, 1.786, 10.128], [0.0, 7.146, 10.128], [0.0, 10.718, 10.363], [0.0, 0.0, 10.363], [3.094, 5.359, 10.363], [0.579, 12.817, 11.053], [0.599, 2.099, 11.075], [3.691, 7.455, 11.054], [0.974, 15.547, 11.063], [0.987, 4.811, 11.062], [4.064, 10.18, 11.058], [-1.574, 14.519, 11.055], [4.628, 3.794, 11.067], [1.524, 9.159, 11.052], [2.435, 13.9, 11.831], [2.468, 3.19, 11.878], [-0.644, 8.545, 11.851], [2.182, 11.24, 11.89], [2.192, 0.528, 11.88], [-0.893, 5.88, 11.855], [-1.565, 12.352, 11.846], [4.638, 1.637, 11.874], [1.54, 7.005, 11.836], [-0.038, 10.714, 12.65], [-0.022, -0.001, 12.693], [3.121, 5.392, 12.663], [-0.015, 14.292, 12.747], [0.033, 3.574, 12.77], [3.101, 8.93, 12.731], [3.632, 11.047, 13.686], [3.659, 0.324, 13.683], [0.609, 5.702, 13.602], [-2.116, 13.731, 13.601], [4.15, 3.043, 13.67], [0.972, 8.422, 13.61], [1.454, 12.69, 13.61], [1.584, 2.049, 13.718], [4.61, 7.39, 13.682], [-0.712, 12.107, 14.396], [5.456, 1.397, 14.453], [2.364, 6.815, 14.368], [2.204, 14.647, 14.322], [2.405, 4.118, 14.416], [-0.87, 9.423, 14.371], [-1.584, 16.046, 14.45], [4.711, 5.285, 14.406], [1.444, 10.629, 14.492], [-0.088, 14.313, 14.906], [0.171, 3.662, 14.935], [3.044, 8.972, 14.888], [3.982, 13.016, 16.495], [2.681, 10.706, 16.718], [3.494, 17.586, 16.637], [2.119, 15.36, 16.576], [1.01, 12.899, 16.543], [5.743, 10.681, 16.561], [3.068, 22.133, 16.533], [1.584, 19.843, 16.648], [0.264, 17.587, 16.379], [5.192, 15.355, 16.86], [1.394, 24.409, 16.703], [0.005, 22.111, 16.555], [4.808, 19.861, 16.804], [4.343, 24.466, 16.536], [5.513, 12.97, 18.781], [4.203, 10.677, 18.843], [5.047, 17.586, 18.872], [3.68, 15.302, 18.886], [2.422, 12.992, 18.83], [1.095, 10.687, 18.814], [4.607, 22.174, 18.818], [3.25, 19.875, 18.868], [1.928, 17.59, 18.807], [0.636, 15.28, 18.858], [2.879, 24.444, 18.827], [1.528, 22.153, 18.828], [0.192, 19.867, 18.884], [-0.236, 24.436, 18.825], [3.946, 12.978, 21.07], [2.62, 10.681, 21.07], [3.504, 17.572, 21.07], [2.178, 15.275, 21.07], [0.852, 12.978, 21.07], [5.714, 10.681, 21.07], [3.062, 22.165, 21.07], [1.736, 19.868, 21.07], [0.41, 17.572, 21.07], [5.272, 15.275, 21.07], [1.294, 24.462, 21.07], [-0.032, 22.165, 21.07], [4.83, 19.868, 21.07], [4.388, 24.462, 21.07], [5.493, 12.978, 23.305], [4.167, 10.681, 23.305], [5.051, 17.572, 23.305], [3.725, 15.275, 23.305], [2.399, 12.978, 23.305], [1.073, 10.681, 23.305], [4.609, 22.165, 23.305], [3.283, 19.868, 23.305], [1.957, 17.572, 23.305], [0.631, 15.275, 23.305], [2.841, 24.462, 23.305], [1.515, 22.165, 23.305], [0.189, 19.868, 23.305], [-0.253, 24.462, 23.305]]}, "run_times": ["search of a film's placings with PET-MAD (152 atoms): 93 s on 16 vCPUs (Intel Xeon).", "r²SCAN+rVV10 relaxation of a slab, 5 runs (56 to 152 atoms): 24 to 851 s each on 16 vCPUs (AMD EPYC, Intel Xeon)."]}